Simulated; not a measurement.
{"formula": "TiTe2", "space_group": "P-3m1", "property": "electron–phonon coupling and superconductivity", "method": {"name": "Harmonic phonons and their coupling to the electrons by linear response in PBEsol, with spin–orbit coupling, and then the isotropic Eliashberg equations, with an assumed μ* of 0.13, the conventional value (arXiv:cond-mat/9604124), which we take at the phonons' root mean square energy", "program": "dft", "known_error": "In our tests on 11 heavy superconductors it gave 0.4 to 3.4 times the measured transition temperatures, and typically 0.8 times."}, "notes": ["The mesh of phonons stands for a supercell 11 Å wide. The electrons' smearing of 0.4 eV, with which the phonons were calculated, can hide a weak charge-density wave. For the sums over the Fermi surface, the phonons and their coupling were interpolated onto a much denser mesh.", "A transition temperature of zero means that none was found down to 0.1 K.", "Our own script gets the gap at 0 K, which is Δ and not 2Δ, from the isotropic transition by Mitrović's fit, the coherence length from that gap, and the penetration depth from λ and the plasma energy, as means over directions for a crystal without defects.", "It's in PBEsol since the DFT code's linear response in r²SCAN doesn't take spin–orbit coupling."], "caution": "Some of these results are doubtful; see the notes after them.", "structure": {"cell": {"a": 3.78, "c": 6.622}, "sites": [["Ti", "1a", 0, 0, 0], ["Te", "2d", "1/3", "2/3", 0.2565]], "relaxed_in": "r²SCAN+rVV10", "starting_structure": "a measured one from the Crystallography Open Database"}, "values": {"electron_phonon_coupling_lambda": 0.37, "lambda_by_the_element_that_moves": {"Ti": 0.15, "Te": 0.21}, "three_lowest_branches_share_of_lambda_percent": 30, "most_strongly_coupled_share_of_the_zone_that_gives_half_of_lambda_percent": 25, "superconducting_temperature_K": 0.12, "superconducting_temperature_at_other_mu_star_K": {"0.10": 0.35, "0.16": 0}, "superconducting_temperature_anisotropic_K": 0.18, "superconducting_temperature_by_mcmillans_formula_K": 0.14, "superconducting_temperature_by_allen_and_dynes_formula_K": 0.15, "superconducting_gap_meV": 0.018, "london_penetration_depth_nm": 70, "coherence_length_nm": 3800, "sommerfeld_coefficient_with_phonon_enhancement_mJ_per_K2_per_mol_of_formula_units": 5.1, "states_of_both_spins_at_fermi_level_per_eV_per_atom": 0.53, "plasma_energy_eV": 3.3, "root_mean_square_fermi_speed_1e6_m_per_s": 0.45, "coupling_weighted_logarithmic_mean_phonon_energy_meV": 14, "coupling_weighted_root_mean_square_phonon_energy_meV": 18, "lambda_times_mean_square_phonon_energy_meV2": 120, "phonon_energy_below_which_half_of_lambda_lies_meV": 16, "highest_phonon_energy_meV": 36}, "ground_state": {"method": "r²SCAN+rVV10", "program": "dft", "energy_above_hull_meV_per_atom": 0, "magnetic_order": "none"}, "notes_on_the_results": {"notes": ["The values aren't for the structure given, but for the one to which it relaxes again in PBEsol without dispersion forces or spin–orbit coupling, where its volume is 7.0% smaller.", "The anisotropic transition temperature is from equations that let the gap vary over the Fermi surface, and follow the density of states away from the Fermi level. At a quarter of that temperature, the middle 90% of the states at the Fermi level have gaps of 0.016 to 0.036 meV, a spread of 80% of their mean. With a transition under 1 K, that spread is unsure, and isn't among the values.", "With an eighth of the points on the mesh for the Fermi surface, λ comes out 15% lower, and the transition 0.1 K lower. That is usually mostly the coarser mesh's own error, and no error bar. The full mesh's density of states is within 3% of the converged one. The phonons' own mesh wasn't refined. At q = (0.5, 0, 0) and q = (0.5, 0, 0.5) in the reciprocal axes of the cell that is given, where a distortion would double the primitive cell, the phonons are merely interpolated, so an instability there could be missed.", "The remaining notes are on the crystal's structure and ground state.", "Only estimates put some other structures of this formula higher, so one may still be lower. They rest on stored DFT results in the DFT code's r²SCAN, shifted by a fit to the scale of the DFT code's r²SCAN+rVV10. Only the shift depends on structures that a learned potential relaxed."]}, "run_times": {"this_property": ["PBEsol single point (3 atoms, 144 k-points): 6 s on 4 vCPUs (AMD EPYC).", "PBEsol relaxation (3 atoms, 576 k-points, 7 steps): 15 s on 4 vCPUs (AMD EPYC).", "PBEsol relaxation (3 atoms, 3,564 k-points, 5 steps): 12 s on 16 vCPUs (AMD EPYC).", "PBEsol+SOC DFPT electron–phonon coupling with its ground state, Boltzmann resistivity and Eliashberg equations (3 atoms, 486 k-points, 18-point q-mesh, 9,216-point fine k- and q-mesh): 20 min on 60 vCPUs (Intel Xeon).", "Together these used 20 vCPU-hours."]}}